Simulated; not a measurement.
{"formula": "C10H28Co2N2O18", "space_group": "P-1", "property": "magnetic ground state among collinear orders", "method": {"name": "r²SCAN+U+rVV10 (U = 2.3 eV on Co)", "program": "dft", "known_error": "On oxides and halides with a U in our tests, it told rightly whether a magnet has a net moment or is an antiferromagnet in 158 of 184, missed measured ordered moments by 0.3 μB on average, and gave an order to 10 of 11 that really have none. Its competing phases and elements may have used one too. Put on one zero, their energies agreed within 0.13 meV per atom in nine of ten, but about one magnetic run in fifty ended in another state."}, "notes": ["The formula unit of a net moment is CoC₅O₉NH₁₄.", "The moments are spins alone, and a site's is that within a sphere whose radius is about 0.4 of its atom's shortest bond.", "A label such as O3 counts that element's sites, in the structure's order.", "In our tests on oxides, the gap in r²SCAN with a U missed measured ones by 0.5 eV on average, and was about as often too wide as too narrow."], "caution": "Some of these results are doubtful; see the notes after them.", "structure": {"cell": {"a": 7.059, "b": 8.263, "c": 8.633, "alpha": 88.79, "beta": 94.66, "gamma": 108.99}, "sites": [["N", "2i", 0.05, 0.1906, 0.1373], ["H", "2i", 0.0414, 0.0126, 0.708], ["H", "2i", 0.0381, 0.1628, 0.8995], ["H", "2i", 0.077, 0.3936, 0.6273], ["H", "2i", 0.1415, 0.4438, 0.2147], ["H", "2i", 0.1555, 0.4193, 0.0145], ["H", "2i", 0.2246, 0.067, 0.273], ["H", "2i", 0.2285, 0.0957, 0.0038], ["H", "2i", 0.2491, 0.4245, 0.7621], ["H", "2i", 0.2674, 0.8021, 0.0589], ["H", "2i", 0.2949, 0.6929, 0.3863], ["H", "2i", 0.3711, 0.0306, 0.581], ["H", "2i", 0.4078, 0.7137, 0.1505], ["H", "2i", 0.4937, 0.6913, 0.4731], ["H", "2i", 0.5042, 0.0366, 0.7366], ["Co", "2i", 0.2544, 0.7158, 0.6927], ["C", "2i", 0.0722, 0.0914, -0.0006], ["C", "2i", 0.0902, 0.1012, 0.2842], ["C", "2i", 0.1146, 0.2027, 0.4336], ["C", "2i", 0.1891, 0.3729, 0.1294], ["C", "2i", 0.4144, 0.4055, 0.1589], ["O", "2i", 0.0053, 0.7159, 0.5466], ["O", "2i", 0.1264, 0.4536, 0.7276], ["O", "2i", 0.1467, 0.805, 0.8745], ["O", "2i", 0.2463, 0.1909, 0.5347], ["O", "2i", 0.337, 0.7976, 0.1615], ["O", "2i", 0.3479, 0.6467, 0.478], ["O", "2i", 0.4304, 0.9612, 0.6488], ["O", "2i", 0.4802, 0.2819, 0.1752], ["O", "2i", 0.4813, 0.4387, 0.833]], "relaxed_in": "r²SCAN+U+rVV10 (U = 2.3 eV on Co)", "starting_structure": "a measured one from the Crystallography Open Database"}, "values": {"magnetic_order": "antiferromagnetic", "kind_of_order_is_decided_in_this_method": false, "net_moment_μB_per_formula_unit": 0.0, "site_moments_μB": {"Co": [2.62, -2.62], "O3": [0.04, -0.04]}, "list_of_orders": [{"order": "the ground state's order (spins opposed in all of the Co–Co pairs at 5.19 Å, all at 5.98 Å, all at 6.80 Å and all at 6.91 Å)", "energy_meV_per_magnetic_atom": -0.1}, {"order": "spins opposed in all of the Co–Co pairs at 5.19 Å, none at 5.98 Å, all at 6.80 Å and none at 6.91 Å", "energy_meV_per_magnetic_atom": -0.1}, {"order": "spins opposed in all of the Co–Co pairs at 5.19 Å, all at 5.98 Å, all at 6.80 Å and none at 6.91 Å", "energy_meV_per_magnetic_atom": -0.1}, {"order": "spins opposed in all of the Co–Co pairs at 5.19 Å, none at 5.98 Å, none at 6.80 Å and all at 6.91 Å", "energy_meV_per_magnetic_atom": -0.1}, {"order": "parallel spins", "energy_meV_per_magnetic_atom": 0}]}, "ground_state": {"method": "r²SCAN+U+rVV10", "program": "dft", "energy_above_hull_meV_per_atom": 164}, "notes_on_the_results": {"notes": ["By their coarse meshes of k-points, the list's energies can be several meV off.", "The lowest orders that were compared lie within 1 meV per magnetic atom of each other, so in this method the crystal would order only below about 10 K, if at all, unless other pairs of spins couple more strongly.", "The lowest calculated mixture of competing phases rests on the fitted energy of Co, with which that metal's compounds are usually off by 0.1 eV for each of its atoms, and seldom by over 0.3. Alloys and other metal-rich compounds of Co are left out in r²SCAN+U+rVV10, and one of them might lower the mixture.", "The magnetic order is undecided, since the lowest states are too close to rank with confidence. One of them has a net moment of 3.0 μB per formula unit, and the values are for another. Spins are opposed in all of the Co–Co pairs at 5.19 Å and in all at 5.98 Å. The spins form alternating (010) layers, 3.4 to 4.4 Å apart.", "This is the lowest state found from 17 collinear starts. The list's distances and energies, per Co, are from rougher runs with fewer k-points, on the structure relaxed from parallel spins. With the full k-points, and relaxed only where that promised a gain, this state lies 0.1 meV per Co below parallel spins. Relaxing this order promised next to no gain, so its structure is the one to which the parallel start relaxed. The list leaves out further states, from −0.1 up.", "The electrons with a U may settle in several states, and this is the lowest that a search found in this cell."]}}